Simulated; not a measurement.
{"formula": "FeCo2SnN", "space_group": "P4/mmm", "property": "Bader charges", "method": {"name": "r²SCAN, with Bader's analysis of the density", "program": "our DFT code", "known_error": "In our tests on over 100 crystals, our DFT code's and VASP's mean charges of an element differed by 0.01 e in the median, and by about 0.3 e at most, in perchlorates, where our DFT code's match a calculation with all the electrons."}, "notes": ["A Bader charge is not an oxidation state: in a salt it's usually smaller, and in an alloy it also counts how the atoms share the space.", "Our own script averages the atoms' charges, and gives any maximum of the density on a bond between two like atoms of a non-metal or metalloid to those atoms.", "Electrons between the atoms, as in an electride, count as an atom's unless the density has a maximum there.", "The values leave out spin–orbit coupling.", "The remaining notes are on the crystal's structure and ground state.", "r²SCAN can give a metal moments that are too large, or that the real one lacks, and can choose the wrong order.", "r²SCAN puts the magnetic metals Cr, Fe and Co too low in energy beside many of their compounds, so this crystal's energy above the hull may be too high."], "caution": "The crystal's structure or ground state is in some doubt; see the notes after the results.", "structure": {"cell": {"a": 3.842, "c": 3.882}, "sites": [["Fe", "1a", 0, 0, 0], ["Co", "2e", 0, 0.5, 0.5], ["Sn", "1c", 0.5, 0.5, 0], ["N", "1b", 0, 0, 0.5]], "relaxed_in": "r²SCAN", "starting_structure": "a calculated one from the Alexandria database"}, "values": {"mean_charges_e": {"Fe": 0.63, "Co": 0.26, "Sn": 0.24, "N": -1.37}, "mean_basin_volumes_Å3": {"Fe": 10.2, "Co": 10.8, "Sn": 17.3, "N": 8.3}}, "ground_state": {"method": "r²SCAN", "program": "our DFT code", "energy_above_hull_meV_per_atom": 169, "magnetic_order": "ferrimagnetic", "kind_of_order_is_decided_in_this_method": false}, "notes_on_the_results": {"notes": ["The remaining notes are on the crystal's structure and ground state.", "The magnetic order is undecided, since the lowest states are too close to rank with confidence."]}, "run_times": {"this_property": ["Our DFT code, r²SCAN single point with Bader charges (5 atoms, 1,568 k-points, spin-polarised): 26 s on 4 vCPUs (AMD EPYC)."]}}